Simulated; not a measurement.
{"formula": "C5H8N4O4", "space_group": "Cc", "property": "relaxed structure and formation energy", "method": {"name": "r²SCAN+rVV10", "program": "dft", "known_error": "On molecular and organic crystals with hydrogen in our tests, none with a Hubbard U, it put 14 formation energies 0.1 eV per atom below their measured enthalpies, and made volumes 5% too small, on average. Its competing phases and elements may have used any of our builds. Put on one zero, their energies agreed within 0.13 meV per atom in nine of ten, but about one magnetic run in fifty ended in another state."}, "notes": ["The hull is built from a list of measured and predicted phases of these elements, in the same method. Most of those were relaxed by a learned potential and then loosely by DFT, which in a few left the potential's cell as it was.", "The formation energy leaves out zero-point energy, which matters with so much hydrogen, and in our tests those of compounds rich in N–H bonds lay 0.06 to 0.19 eV per atom below their measured enthalpies.", "The cohesive energy is relative to free atoms, and not to free molecules.", "An organic compound can lie far above the hull and still keep, since its bonds change only over high barriers.", "The groups are judged by their atoms' distances, and leave out bonds to metals.", "A label such as C1 counts that element's sites, in the structure's order.", "The formation energy is relative to graphite, H₂ molecules, O₂ molecules and N₂ molecules.", "Our list of phases has no other structure of this formula, so none was compared.", "In a crystal of molecules, the gap in r²SCAN+rVV10 was typically 35 to 45% narrower than by G₀W₀ in our tests."], "values": {"formation_energy_eV_per_atom": -0.594, "energy_above_hull_meV_per_atom": 61, "cohesive_energy_eV_per_atom": 4.78, "band_gap_eV": 3.81, "gap_is_direct": true, "least_direct_gap_eV": 3.81, "density_g_per_cm3": 1.67, "volume_Å3_per_atom": 8.93, "magnetic_order": "none", "covalent_groups_of_non_metals_per_formula_unit": {"CH4N2O": 1, "C4H4N2O3": 1}, "dimensions_of_bonding": 0, "is_polar": true, "nearest_neighbours_Å": {"H–N": 1.01, "C–H": 1.09, "C–O": 1.22}, "neighbours": {"C1 and C2": "1 O at 1.23 to 1.27 Å and 2 N at 1.34 to 1.37 Å", "C3 and C4": "1 O at 1.22 Å, 1 N at 1.36 to 1.37 Å and 1 C at 1.50 Å", "C5": "2 H at 1.09 and 1.10 Å (106° apart) and 2 C at 1.50 Å (C–C–C 117°)", "H1 and H2": "1 N at 1.04 to 1.05 Å, facing 1 O at 1.69 to 1.72 Å (N–H···O 164 to 175°)", "H3 and H4": "1 C at 1.09 to 1.10 Å", "H5, H6, H7 and H8": "1 N at 1.01 to 1.02 Å, facing 1 O at 1.90 to 1.95 Å (N–H···O 156 to 177°)", "O1, O2, O3 and O4": "1 C at 1.22 to 1.27 Å", "N1 and N2": "1 H at 1.04 to 1.05 Å and 2 C at 1.36 to 1.37 Å (C–N–C 125°)", "N3 and N4": "2 H at 1.01 to 1.02 Å (117 to 119° apart) and 1 C at 1.34 Å"}, "lowest_mixture_of_other_formulas": [{"formula": "NH4HCO3", "space_group": "Pccn", "share_of_atoms": 0.476, "formation_energy_eV_per_atom": -0.965, "structure_is_from": "the Materials Project"}, {"formula": "NH4CH2O2N", "space_group": "Ibam", "share_of_atoms": 0.262, "formation_energy_eV_per_atom": -0.731, "structure_is_from": "the Materials Project"}, {"formula": "C", "share_of_atoms": 0.167}, {"formula": "N2", "space_group": "P4_2/mnm", "share_of_atoms": 0.095, "formation_energy_eV_per_atom": -0.047, "structure_is_from": "the Materials Project"}], "energy_above_that_mixture_meV_per_atom": 61}, "measured": ["Measured at an unlisted temperature: a = 15.942 Å, b = 5.098 Å, c = 10.553 Å and β = 110.57° (Gryl et al., Acta Crystallographica B, 2008; COD 2104208). The relaxed volume is 6.6% smaller. In the measured cell, the relaxed fractional coordinates put every atom but H within 0.15 Å of its measured place, and every H within 0.26 Å. A measured place of H is often rough, above all where it was found with X-rays, which hardly see H and put it too near the atom that it is bonded to.", "Measured: volume 9.37 Å³/atom (100 K, diffraction)."], "structure": {"cell": {"a": 15.895, "b": 4.926, "c": 10.154, "beta": 109.42}, "sites": [["C", "4a", 0, 0.0168, 0], ["C", "4a", 0.1178, 0.3741, 0.8706], ["C", "4a", 0.2425, 0.4552, 0.0829], ["C", "4a", 0.2447, 0.0695, 0.9168], ["C", "4a", 0.2864, 0.2024, 0.0562], ["H", "4a", 0.126, 0.3197, 0.5138], ["H", "4a", 0.1319, 0.0791, 0.7387], ["H", "4a", 0.2841, 0.0544, 0.1362], ["H", "4a", 0.357, 0.2422, 0.0739], ["H", "4a", 0.3882, 0.4275, 0.8295], ["H", "4a", 0.3988, 0.2126, 0.4855], ["H", "4a", 0.4799, 0.2182, 0.8559], ["H", "4a", 0.4997, 0.1529, 0.6194], ["O", "4a", 0.0441, 0.4436, 0.7919], ["O", "4a", 0.0812, 0.0415, 0.5615], ["O", "4a", 0.2774, 0.3941, 0.6816], ["O", "4a", 0.2808, 0.116, 0.3757], ["N", "4a", 0.1591, 0.4894, 0.4925], ["N", "4a", 0.162, 0.1591, 0.838], ["N", "4a", 0.4494, 0.3667, 0.8925], ["N", "4a", 0.4615, 0.2737, 0.5422]], "relaxed_in": "r²SCAN+rVV10", "before_relaxation": {"source": "a measured one from the Crystallography Open Database", "space_group": "Cc", "cell": {"a": 15.942, "b": 5.098, "c": 10.553, "beta": 110.57}, "sites": [["C", "4a", 0, 0.0135, 0], ["C", "4a", 0.1171, 0.3866, 0.8705], ["C", "4a", 0.2394, 0.4419, 0.0854], ["C", "4a", 0.2409, 0.0779, 0.9201], ["C", "4a", 0.2818, 0.1953, 0.0588], ["H", "4a", 0.1292, 0.3664, 0.5133], ["H", "4a", 0.1333, 0.0987, 0.7636], ["H", "4a", 0.2799, 0.0647, 0.1245], ["H", "4a", 0.3444, 0.2317, 0.0745], ["H", "4a", 0.3947, 0.4299, 0.8493], ["H", "4a", 0.4083, 0.2403, 0.4953], ["H", "4a", 0.4705, 0.2478, 0.8635], ["H", "4a", 0.4936, 0.1945, 0.6104], ["O", "4a", 0.0451, 0.4647, 0.7915], ["O", "4a", 0.0797, 0.0526, 0.5636], ["O", "4a", 0.274, 0.4224, 0.6847], ["O", "4a", 0.2762, 0.1007, 0.3809], ["N", "4a", 0.1576, 0.4934, 0.4929], ["N", "4a", 0.1598, 0.1758, 0.8398], ["N", "4a", 0.449, 0.3815, 0.8915], ["N", "4a", 0.4629, 0.283, 0.54]]}}, "notes_on_the_results": {"notes": ["DFT reaches this structure both by itself and after a learned potential has taken the relaxation's first steps. No distortion of lower symmetry was looked for, except any that an order of spins or orbitals brings, so the crystal may be unstable against one.", "Its volume ends 7% smaller than in the measured structure from which it began. The calculation leaves out thermal and zero-point expansion.", "The strongest bonds, judged by their lengths, form separate C₄H₄O₃N₂ and CH₄ON₂ groups, and the shortest contact between those is H–O at 1.69 Å. Between atoms other than H it is O–N at 2.73 Å.", "The relaxed crystal is itself among the listed phases, and the Materials Project or the COD lists a sample in its space group.", "No moments survive from a start with parallel spins.", "The band gap is direct, at the zone-boundary point k = (0.5, 0.5, 0). Here k is in the reciprocal axes of the conventional cell."]}, "run_times": {"relaxation_and_ground_state": ["The learned potential PET-MAD, first guess at the structure, which DFT may not use (42 atoms): 32 s on 4 vCPUs (AMD EPYC).", "r²SCAN+rVV10 single point, 2 runs (42 atoms, 30 k-points, spin-polarised): 15 s each on 16 vCPUs.", "r²SCAN+rVV10 relaxation, 4 runs (42 atoms): from 9 s (20 k-points, 3 steps) to 23 s (30 k-points, 11 steps) on 16 vCPUs, summing to 68 s.", "r²SCAN+rVV10 single point with band energies, 2 runs (42 atoms, 30 k-points): 11 s (bands at 18 k-points) and 20 s (bands at 67 k-points) on 16 vCPUs (AMD EPYC).", "Together these used 37 vCPU-minutes."]}}